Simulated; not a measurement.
{"formula": "Sr5Sb3O", "space_group": "I4/mcm", "property": "band gap", "method": {"name": "HSE06, without phonons or spin–orbit coupling", "program": "dft", "known_error": "We have no test on such magnets, and in our tests on 44 magnetic insulators of 3d metals HSE06 missed the measured gap by 0.7 eV on average."}, "notes": ["Whether the gap is direct is judged in the zone of the magnetic cell, which is twice as large as the crystal's primitive cell and folds its bands.", "HSE06 with spin–orbit coupling isn't set up here for magnets.", "Spin–orbit coupling, which is left out, may change this gap.", "The remaining notes are on the crystal's structure and ground state.", "r²SCAN+rVV10 can choose the wrong magnetic order, or give one to a crystal that really has none."], "structure": {"cell": {"a": 8.674, "c": 15.148}, "sites": [["Sr", "4c", 0, 0, 0], ["Sr", "16l", 0.1495, 0.6495, 0.1522], ["Sb", "4a", 0, 0, 0.25], ["Sb", "8h", 0.3582, 0.8582, 0], ["O", "4b", 0, 0.5, 0.25]], "relaxed_in": "r²SCAN+rVV10", "starting_structure": "a calculated one from the Alexandria database"}, "values": {"band_gap_eV": 0.32, "gap_type": "direct", "least_direct_gap_eV": 0.32, "band_gap_with_spin_orbit_eV": null, "sizes_of_the_largest_moments_within_atomic_spheres_μB": {"Sb": 0.21}}, "ground_state": {"method": "r²SCAN+rVV10", "program": "dft", "energy_above_hull_meV_per_atom": 28, "band_gap_eV": 0.19, "band_gap_with_spin_orbit_eV": 0.0, "magnetic_order": "antiferromagnetic"}, "run_times": {"this_property": ["HSE06 single point with band energies, 3 runs (36 atoms, 4 k-points, spin-polarised): from 72 s (bands at 4 k-points) to 1.8 min (bands at 7 k-points) on 32 vCPUs (AMD EPYC), summing to 4.3 min."]}}